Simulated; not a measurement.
{"formula": "Rb2ThPuS4", "space_group": "P2/m", "property": "magnetic ground state among collinear orders", "method": {"name": "r²SCAN+rVV10", "program": "dft", "known_error": "On compounds of Ce, Yb and the actinides in our tests, it told rightly whether a magnet has a net moment or is an antiferromagnet in 29 of 41, and gave moments to 30 of 43 that have no magnetic order."}, "notes": ["The moments are spins alone, and a site's is that within a sphere whose radius is about 0.4 of its atom's shortest bond.", "A label such as S2 counts that element's sites, in the structure's order.", "The values with spin–orbit coupling rest on a further run, with no atom moved and the spins started along c. All the others leave it out. A small change in an actinide's spin doesn't show that the coupling matters little.", "A partly filled 5f shell has several states in r²SCAN, and a calculation can end in one that is up to 0.1 eV per atom above the lowest, with another gap and another ranking of the magnetic orders. In our tests, r²SCAN's volumes for metals with moments on plutonium ran from 6% too small to 10% too large.", "The moments on plutonium are the spins alone, without the orbital moment, which opposes the spin and is usually as large or larger. The real moments on plutonium, and their order, may be quite different, and in many such metals they vanish. With five 5f electrons plutonium's real moment is about 1 μB at most, and with six it is zero, so a larger spin here doesn't mean a larger real moment.", "DFT can miss strong correlation in the 5f bands of plutonium, so the real states at the Fermi level may be quite different.", "r²SCAN+rVV10 can give a metal moments that are too large, or that the real one lacks, and can choose the wrong order."], "caution": "Some of these results are doubtful; see the notes after them.", "structure": {"cell": {"a": 7.224, "b": 4.167, "c": 7.989, "beta": 107.41}, "sites": [["Rb", "1a", 0, 0, 0], ["Rb", "1e", 0.5, 0.5, 0], ["Th", "1f", 0, 0.5, 0.5], ["Pu", "1g", 0.5, 0, 0.5], ["S", "2m", 0.2289, 0, 0.7004], ["S", "2n", 0.2594, 0.5, 0.3019]], "relaxed_in": "r²SCAN+rVV10", "starting_structure": "a calculated one from the Alexandria database"}, "values": {"magnetic_order": "antiferromagnetic", "kind_of_order_is_decided_in_this_method": false, "net_moment_μB_per_formula_unit": 0.0, "site_moments_μB": {"Th": [0.1, -0.1], "Pu": [5.08, -5.08], "S2": [0.03, -0.03]}, "with_spin_orbit": {"sizes_of_spin_moments_μB": {"Pu": 4.88}}, "without_it_on_the_same_k_points": {"sizes_of_spin_moments_μB": {"Pu": 5.08}}, "list_of_orders": [{"order": "spins opposed in none of the Pu–Pu pairs at 4.17 Å, half at 7.22 Å and none at 7.99 Å", "energy_meV_per_magnetic_atom": -1.8}, {"order": "the ground state's order (spins opposed in none of the Pu–Pu pairs at 4.17 Å, none at 7.22 Å and all at 7.99 Å)", "energy_meV_per_magnetic_atom": -1.7}, {"order": "parallel spins", "energy_meV_per_magnetic_atom": 0}, {"order": "spins opposed in none of the Pu–Pu pairs at 4.17 Å, all at 7.22 Å and none at 7.99 Å", "energy_meV_per_magnetic_atom": 0.5}, {"order": "spins opposed in all of the Pu–Pu pairs at 4.17 Å, all at 7.22 Å and all at 7.99 Å", "energy_meV_per_magnetic_atom": 53}]}, "ground_state": {"method": "r²SCAN+rVV10", "program": "dft", "energy_above_hull_meV_per_atom": 44}, "notes_on_the_results": {"notes": ["By their coarse meshes of k-points, the list's energies can be several meV off.", "The magnetic order is undecided, since the lowest states are too close to rank with confidence. One of them has a net moment of 5.9 μB per formula unit, and the values are for another. Spins are parallel out to 7.22 Å, and opposed in all of the Pu–Pu pairs at 7.99 Å and in none at 8.34 Å. The spins form alternating (001) layers, 7.6 Å apart.", "This is the lowest state found from 12 collinear starts. The list's distances and energies, per Pu, are from rougher runs with fewer k-points, on the structure relaxed from parallel spins. With the full k-points, and relaxed only where that promised a gain, this state lies 3.5 meV per Pu below parallel spins. Relaxing this order promised next to no gain, so its structure is the one to which the parallel start relaxed. The order that is lowest in the list ends 2.7 meV per Pu above this one. The list leaves out further states, from +1.1 up.", "Spin–orbit coupling takes the ground state's density of states at the Fermi level from 0.31 to 0.62 per eV per atom. So large a change may come from a sharp peak, and is then unreliable."]}}